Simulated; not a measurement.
{"formula": "Zn3TeS2", "space_group": "Cc", "property": "point defect", "of": {"defect": "S on Te's site"}, "method": {"name": "DD-RSH-CAM supercell at one k-point, with the atoms held where r²SCAN left them after a search in PBEsol, and corrected for its size", "program": "VASP 6.6.1, with our DFT code for the band gap and the permittivities, and pydefect 0.10.1 for the correction"}, "notes": ["Charges from +2 to −2 were calculated, in a supercell of 48 atoms whose images lie 10.5 Å apart. There, at one mean-value k-point, away from Γ, VASP relaxed 17 defect structures with PBEsol, and then, with r²SCAN, the best at each charge that the defect held. A relaxation stops, often at its first step in the second functional, once it is predicted to gain under 4 meV more in the first or 8 meV in the second, and that gain is counted. One that runs out of steps may have up to 50 meV left. The size correction (after Kumagai and Oba) uses a static permittivity of 9.6 to 9.7 by axis.", "An electron that might trap itself beside it wasn't sought. Only the nearest neighbours are listed, so longer bonds may be left out.", "The remaining notes are on the crystal's structure and ground state.", "The gap in r²SCAN is typically 20 to 30% too narrow, by our tests."], "structure": {"cell": {"a": 6.892, "b": 11.947, "c": 6.883, "beta": 109.35}, "sites": [["Zn", "4a", 0, 0.0813, 0], ["Zn", "4a", 0.0364, 0.2355, 0.5024], ["Zn", "4a", 0.0448, 0.3992, 0.0326], ["Te", "4a", 0.4021, 0.0859, 0.1348], ["S", "4a", 0.4005, 0.2568, 0.6369], ["S", "4a", 0.4021, 0.4171, 0.1359]], "relaxed_in": "r²SCAN", "starting_structure": "a calculated one from the Alexandria database"}, "values": {"host_band_gap_eV": 3.08, "stable_charges": [0], "transition_levels": []}, "ground_state": {"method": "r²SCAN", "program": "our DFT code", "energy_above_hull_meV_per_atom": 42, "magnetic_order": "none"}, "notes_on_the_results": {"notes": ["VASP then ran DD-RSH-CAM on one of the defect's structures and on the perfect cell, with the atoms held. Those are the states that were stable in r²SCAN or might become so, and the hybrid hasn't tested any other charge. The valence-band top is the perfect cell's highest level, moved by r²SCAN's step from its k-point to the true top, and the gap of 3.1 eV is DD-RSH-CAM's by our DFT code. These values leave out spin–orbit coupling, which narrows the ground state's gap by 0.10 eV. DD-RSH-CAM's share of exact exchange falls from 100% at short range to 16% at long range, which is the inverse of the crystal's electronic permittivity, and is half way between at 0.4 Å.", "The defect is neutral at every Fermi level, with no level found in the gap. No positive state was found to be stable in the gap. No negative state was found to be stable in the gap.", "Counting from the valence-band top, the study from r²SCAN's energies, in HSE06's gap of 2.6 eV, has no level in the gap.", "At a charge of 0, it has 4 Zn at 2.36 to 2.41 Å, where Te had 4 Zn at 2.59 to 2.63 Å."], "on_the_method": {"known_error": "This sort of defect wasn't checked systematically, but donors' levels deeper than 0.1 eV were 0.4 eV from measured ones on average, and anion vacancies' 0.2 eV."}}, "run_times": {"this_property": ["Our DFT code, r²SCAN DFPT permittivity and Born charges with their ground state (12 atoms, 4×4×4 k-mesh, further k-points of its own for the field's response): 1.8 min on 16 vCPUs (AMD EPYC).", "Our DFT code, RPA@r²SCAN dielectric matrix at one q-point with its ground state (12 atoms, 3 k-points, 1,115 empty bands, 150 eV screening cutoff): 22 s on 16 vCPUs (AMD EPYC).", "Our DFT code, DD-RSH-CAM single point (12 atoms, 36 k-points): 52 s on 16 vCPUs (AMD EPYC).", "Our DFT code, r²SCAN single point (12 atoms, 36 k-points): 11 s on 4 vCPUs (Intel Xeon 6975P-C).", "Our DFT code, HSE06 single point (12 atoms, 36 k-points): 83 s on 16 vCPUs (Intel Xeon).", "Our DFT code, r²SCAN single point with band energies (12 atoms, 80 k-points, bands at 4 k-points): 13 s on 4 vCPUs (Intel Xeon 6975P-C).", "Our DFT code, r²SCAN DFPT Γ-point phonons, permittivity and Born charges with their ground state (12 atoms, 4×4×4 k-mesh, further k-points of its own for the field's response): 1.8 min on 16 vCPUs (AMD EPYC).", "pydefect, finite-size charge corrections, 14 runs: 2 to 3 s each on 4 vCPUs (AMD EPYC), summing to 31 s.", "Its runs, timed or not, include those on the perfect crystal, and the semilocal search for the defect's structures."]}}